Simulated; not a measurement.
{"formula": "ScInIrO6", "space_group": "P-31c", "property": "Mössbauer parameters", "of": {"nucleus": "193Ir"}, "method": {"name": "r²SCAN", "program": "dft", "known_error": "These runs use the DFT code's usual PAW data, as the ground state did."}, "notes": ["The hyperfine field rests on the calculated magnetic order, leaves out its orbital and dipolar parts, which can be as large, and isn't given as a value. It has hardly been tested at this nucleus, and may be several times off.", "Spin–orbit coupling is left out, which can move the gradients at and beside In and Ir. In our tests it moved some heavy elements' by next to nothing, and Bi's in Bi₂Se₃ by over half.", "The gradients are those of the magnetic state, whose order, uneven filling of the orbitals or slight distortion can give a site a gradient or an asymmetry that the structure's symmetry forbids.", "The gradient at Ir depends on how its open d shell is filled, which spin–orbit coupling, left out here, can change. In our tests on four salts of Fe with nearly degenerate d orbitals, the splittings were mostly 1.6 to 3 times too large.", "The remaining notes are on the crystal's structure and ground state.", "The magnetic orders were compared without spin–orbit coupling, which is strong on Ir, and can change which is lowest.", "r²SCAN can choose the wrong magnetic order, or give one to a crystal that really has none."], "caution": "The crystal's structure or ground state is in some doubt; see the notes after the results.", "values": {"sites": {"Ir": {"isomer_shift_mm_per_s": 0.74, "quadrupole_splitting_mm_per_s": 0.18, "Vzz_1e21_V_per_m2": 1.16, "asymmetry": 0.16, "Vzz_axis": "along c", "contact_hyperfine_field_T": null}}}, "structure": {"cell": {"a": 5.212, "c": 9.074}, "sites": [["Sc", "2c", "1/3", "2/3", 0.25], ["In", "2b", 0, 0, 0], ["Ir", "2d", "2/3", "1/3", 0.25], ["O", "12i", 0.0226, 0.3613, 0.6321]], "relaxed_in": "r²SCAN", "starting_structure": "a calculated one from the Alexandria database"}, "ground_state": {"method": "r²SCAN", "program": "dft", "energy_above_hull_meV_per_atom": 67, "magnetic_order": "antiferromagnetic", "kind_of_order_is_decided_in_this_method": null}, "notes_on_the_results": {"notes": ["The parameters are for atoms at rest. Velocities are for the γ ray of 73 keV. The splitting has the sign of eQVzz, for the ground level's tabulated quadrupole moment Q of +751 mb (Stone, IAEA, INDC(NDS)-0833, 2021).", "At Ir the calculation gives a contact hyperfine field of size 83.6 T.", "By Löwdin's projections in the DFT code, Ir's d orbitals hold 6.56 electrons, and dxy + dx²−y² − (dxz + dyz)/2 − dz² is −0.03, with z along the axis of Vzz. These counts move charge from anions to cations, so they compare only between sites with like neighbours, and to about 0.03 electron. A positive imbalance makes Vzz more positive, but uneven p orbitals, which aren't counted, often outweigh it.", "The isomer shift is against Ir metal, from the density at the nucleus by a straight line that is fitted to the measured shifts of 7 sites. So few sites make the known error itself unsure, and five of them are complex ions, which we calculated in salts of our own choice.", "The remaining notes are on the crystal's structure and ground state.", "The magnetic order is undecided, since the states that were compared may fill their orbitals differently.", "Without a U, the gap in r²SCAN of a compound with moments on an open d shell can be several times too narrow.", "We don't give a verdict on whether the magnetic order is decided, which is in doubt."]}, "run_times": {"this_property": ["r²SCAN single point with electric field gradients (36 atoms, 90 k-points, spin-polarised): 27 s on 16 vCPUs (Intel Xeon).", "r²SCAN single point (36 atoms, 90 k-points, spin-polarised): 48 s on 16 vCPUs (AMD EPYC).", "Together these used 20 vCPU-minutes."]}}